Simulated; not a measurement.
{"formula": "Pd5Ga", "space_group": "C2/m", "property": "plasma frequency and Fermi velocity", "method": {"name": "r²SCAN", "program": "The DFT code and BoltzTraP2 26.3.1", "known_error": "In our tests on 28 metals, its plasma frequencies missed the measured ones by 13% in the median and were mostly too high, most of all in the magnets Fe and FeSn, at 1.7 and 2.6 times the measured."}, "notes": ["BoltzTraP2 interpolated the bands from 13720 irreducible k-points. The sums over the Fermi surface are at 300 K, without spin–orbit coupling. The plasma frequency is Drude's, unscreened. All electrons are taken to have one mean free path λ, which isn't calculated. Correlations that make electrons heavier are left out."], "caution": "The crystal's structure or ground state is in some doubt; see the notes after the results.", "structure": {"cell": {"a": 8.854, "b": 4.023, "c": 5.463, "beta": 114.4}, "sites": [["Pd", "2a", 0, 0, 0], ["Pd", "4i", 0.32, 0, 0.6745], ["Pd", "4i", 0.3479, 0, 0.1927], ["Ga", "2c", 0, 0, 0.5]], "relaxed_in": "r²SCAN", "starting_structure": "a calculated one from the Alexandria database"}, "values": {"plasma_frequency_eV": 5.03, "rms_fermi_velocity_1e5_m_per_s": 4.85, "resistivity_times_mean_free_path_1e-16_ohm_m2": 10.6, "lowest_plasma_frequency_eV": 4.38, "highest_plasma_frequency_eV": 5.34, "resistivity_times_mean_free_path_along_best_axis_1e-16_ohm_m2": 8.99, "resistivity_times_mean_free_path_along_worst_axis_1e-16_ohm_m2": 14.2}, "ground_state": {"method": "r²SCAN", "program": "dft", "energy_above_hull_meV_per_atom": 25, "magnetic_order": "none"}, "notes_on_the_results": {"notes": ["The plasma frequency is 5.34 eV at 26° from the normal to the ab plane, 5.32 along b and 4.38 at 2° from [10−1], with a root mean square of 5.03. On their own k-mesh, these sums have 0.61 states per eV and atom at the Fermi level.", "The resistivity times λ is 8.99 × 10⁻¹⁶ Ω m² along b, 9.88 at 22° from the normal to the ab plane and 14.2 at 2° from [10−1], with a harmonic mean of 10.6.", "The remaining notes are on the crystal's structure and ground state.", "The crystal lies 25 meV per atom above another structure of this formula, one built by analogy with a form of Pd₅Al, in space group Pnma."]}, "run_times": {"this_property": ["r²SCAN single point with band energies (6 atoms, 480 k-points, bands at 238 k-points): 24 s on 4 vCPUs (Intel Xeon).", "r²SCAN single point with band energies, 21 runs (6 atoms, 480 k-points): from 11 s to 30 s (both of those: bands at 1,372 k-points) on 16 vCPUs, summing to 6.0 min.", "BoltzTraP2, band interpolation and Boltzmann transport, 3 runs (6 atoms, 6 bands): from 13 s (238 irreducible k-points) to 25 s (1,768 irreducible k-points) on 4 vCPUs (AMD EPYC), summing to 53 s.", "BoltzTraP2, band interpolation and Boltzmann transport, 2 runs (6 atoms, 6 bands): 57 s (4,730 irreducible k-points) and 7.7 min (13,720 irreducible k-points) on 32 vCPUs.", "Together these used 6.3 vCPU-hours."]}}